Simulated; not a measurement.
{"formula": "CsLi2Br3", "space_group": "Immm", "property": "spin–orbit splittings at the band edges", "method": {"name": "r²SCAN with spin–orbit coupling", "program": "dft", "known_error": "In our tests on 11 semiconductors with no atom heavier than tellurium, r²SCAN's split-off energies were typically 5% under the measured ones (in Carrier and Wei, arXiv:cond-mat/0403409), while its gaps are usually too narrow, and its spin splittings have had only one test against measurement (Sakano et al., arXiv:1205.3005)."}, "notes": ["The bands, and so the gap, were made self-consistent with spin–orbit coupling, with no atom moved.", "The crystal has an inversion, which with time reversal keeps every level twofold, so no band's spins are split.", "The remaining notes are on the crystal's structure and ground state.", "The gap of a halide in r²SCAN+rVV10 is typically 25 to 35% too narrow, by our tests."], "caution": "Some of these results are doubtful; see the notes after them.", "structure": {"cell": {"a": 4.655, "b": 5.577, "c": 13.09}, "sites": [["Cs", "2a", 0, 0, 0], ["Li", "4i", 0, 0, 0.3076], ["Br", "2c", 0.5, 0.5, 0], ["Br", "4j", 0.5, 0, 0.221]], "relaxed_in": "r²SCAN+rVV10", "starting_structure": "a calculated one from the Materials Project"}, "values": {"r²SCAN_gap_without_the_coupling_eV": 5.18, "r²SCAN_gap_with_the_coupling_eV": 5.1, "valence_top_at": "Γ", "conduction_bottom_at": "Γ", "valence_spin_splitting_meV": 0, "valence_spin_splitting_coefficient_α_eV_Å": 0, "conduction_spin_splitting_meV": 0, "conduction_spin_splitting_coefficient_α_eV_Å": 0}, "ground_state": {"method": "r²SCAN+rVV10", "program": "dft", "energy_above_hull_meV_per_atom": 4, "magnetic_order": "none"}, "notes_on_the_results": {"notes": ["Without the coupling, the valence edge at Γ has three levels within 570 meV. With it, the second pair of levels there lies 443 meV lower than the first, and the third 709 meV lower. The closest fit to one threefold level has a split-off energy of 326 meV. That doesn't count as a value, since levels so far apart may be unrelated, and fit by chance.", "Without the coupling, the conduction edge isn't a threefold level that lies clear of the other bands, so it gets no split-off energy."]}, "run_times": {"this_property": ["r²SCAN single point, 2 runs (6 atoms): 6 s (48 k-points) and 8 s (240 k-points) on 4 vCPUs (AMD EPYC).", "r²SCAN single point with band energies, 2 runs (6 atoms, 48 k-points): 6 s (bands at 4 k-points) and 10 s (bands at 78 k-points) on 4 vCPUs (AMD EPYC).", "r²SCAN+SOC single point with band energies (6 atoms, 48 k-points, with a search for the band edges over many further k-points): 6 s on 16 vCPUs (AMD EPYC).", "Together these used 3.6 vCPU-minutes."]}}